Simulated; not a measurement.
{"formula": "Y2RuRh", "space_group": "Fm-3m", "property": "plasma frequency and Fermi velocity", "method": {"name": "r²SCAN", "program": "The DFT code and BoltzTraP2 26.3.1", "known_error": "In our tests on 28 metals, its plasma frequencies missed the measured ones by 13% in the median and were mostly too high, most of all in the magnets Fe and FeSn, at 1.7 and 2.6 times the measured."}, "notes": ["BoltzTraP2 interpolated the bands from 104 irreducible k-points. The sums over the Fermi surface are at 300 K, without spin–orbit coupling. The plasma frequency is Drude's, unscreened. All electrons are taken to have one mean free path λ, which isn't calculated. Correlations that make electrons heavier are left out."], "values": {"plasma_frequency_eV": 6.01, "rms_fermi_velocity_1e5_m_per_s": 7.63, "resistivity_times_mean_free_path_1e-16_ohm_m2": 10.7}, "structure": {"cell": {"a": 6.803}, "sites": [["Y", "8c", 0.25, 0.25, 0.25], ["Ru", "4a", 0, 0, 0], ["Rh", "4b", 0.5, 0.5, 0.5]], "relaxed_in": "r²SCAN", "starting_structure": "a calculated one from the Open Quantum Materials Database"}, "ground_state": {"method": "r²SCAN", "program": "dft", "energy_above_hull_meV_per_atom": 9, "magnetic_order": "none"}, "notes_on_the_results": {"notes": ["On their own k-mesh, these sums have 0.47 states per eV and atom at the Fermi level."]}, "run_times": {"this_property": ["r²SCAN single point with band energies, 3 runs (4 atoms, 8×8×8 k-mesh): from 10 s (bands at 45 k-points) to 12 s (bands at 320 k-points) on 4 vCPUs (Intel Xeon), summing to 34 s.", "BoltzTraP2, band interpolation and Boltzmann transport, 2 runs (4 atoms, 4 bands): 10 s (104 irreducible k-points) and 12 s (45 irreducible k-points) on 4 vCPUs (AMD EPYC).", "Together these used 3.7 vCPU-minutes."]}}